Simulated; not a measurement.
{"formula": "AgIn4SnSe8", "space_group": "R3m", "property": "Bader charges", "method": {"name": "r²SCAN+rVV10, with Bader's analysis of the density", "program": "our DFT code", "known_error": "In our tests on over 100 crystals, our DFT code's and VASP's mean charges of an element differed by 0.01 e in the median, and by about 0.3 e at most, in perchlorates, where our DFT code's match a calculation with all the electrons."}, "notes": ["Sites are numbered by element in the order of the structure's list, and are given only where an element's atoms differ by 0.05 e or more.", "A Bader charge is not an oxidation state: in a salt it's usually smaller, and in an alloy it also counts how the atoms share the space.", "Our own script averages the atoms' charges, and gives any maximum of the density on a bond between two like atoms of a non-metal or metalloid to those atoms.", "Electrons between the atoms, as in an electride, count as an atom's unless the density has a maximum there.", "The values leave out spin–orbit coupling."], "structure": {"cell": {"a": 8.101, "c": 19.588}, "sites": [["Ag", "3a", 0, 0, 0], ["In", "3a", 0, 0, 0.2476], ["In", "9b", 0.1737, 0.8263, 0.4567], ["Sn", "3a", 0, 0, 0.6312], ["Se", "3a", 0, 0, 0.384], ["Se", "3a", 0, 0, 0.8675], ["Se", "9b", 0.1593, 0.8407, 0.7116], ["Se", "9b", 0.1776, 0.8224, 0.2046]], "relaxed_in": "r²SCAN+rVV10", "starting_structure": "a calculated one from the Alexandria database"}, "values": {"mean_charges_e": {"Ag": 0.35, "In": 1.21, "Sn": 1.19, "Se": -0.8}, "charges_of_unlike_sites_e": {"In1": 1.11, "In2": 1.25, "Se1": -0.83, "Se2": -0.8, "Se3": -0.78, "Se4": -0.81}, "mean_basin_volumes_Å3": {"Ag": 24.0, "In": 18.5, "Sn": 19.0, "Se": 31.8}}, "ground_state": {"method": "r²SCAN+rVV10", "program": "our DFT code", "energy_above_hull_meV_per_atom": 26, "magnetic_order": "none"}, "run_times": {"this_property": ["Our DFT code, r²SCAN+rVV10 single point with Bader charges (14 atoms, 6×6×6 k-mesh): 34 s on 16 vCPUs (AMD EPYC)."]}}